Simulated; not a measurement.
{"formula": "CaCu2O4", "space_group": "I4_1/a", "property": "point defect", "of": {"defect": "Gd on Ca's site"}, "method": {"name": "DD-RSH-CAM supercell at one k-point, with the atoms held where r²SCAN left them after a search in PBEsol, and corrected for its size, with the 4f electrons of Gd held in the core, as many as Gd³⁺ has", "program": "VASP 6.6.1, with our DFT code for the band gap and the permittivities, and pydefect 0.10.1 for the correction", "known_error": "This sort of defect wasn't checked systematically, but donors' levels deeper than 0.1 eV were 0.4 eV from measured ones on average, and anion vacancies' 0.2 eV; any level at which the 4f shell of Gd gains or loses an electron is missing, and so is any charge that needs one."}, "notes": ["Charges from +1 to −1 were calculated, in a supercell of 84 atoms whose images lie 10.2 Å apart. There, at one mean-value k-point, away from Γ, VASP relaxed ten defect structures with PBEsol, and then, with r²SCAN, the best at each charge that the defect held. A relaxation stops, often at its first step in the second functional, once it is predicted to gain under 4 meV more in the first or 8 meV in the second, and that gain is counted. One that runs out of steps may have up to 50 meV left. The size correction (after Kumagai and Oba) uses a static permittivity of 10.1 to 14.5 by axis.", "The remaining notes are on the crystal's structure and ground state.", "In our tests on oxides and fluorides of Cu or Ag that is beyond divalent, the gap in r²SCAN was typically 45 to 65% narrower than HSE06's, which may itself be too wide."], "caution": "Some of these results are doubtful; see the notes after them.", "structure": {"origin_choice": 2, "cell": {"a": 5.706, "c": 9.391}, "sites": [["Ca", "4a", 0, 0.25, 0.125], ["Cu", "8d", 0, 0, 0.5], ["O", "16f", 0.1423, 0.0246, 0.3257]], "relaxed_in": "r²SCAN", "starting_structure": "a calculated one from the Materials Project"}, "values": {"host_band_gap_eV": 2.97, "stable_charges": null, "transition_levels": null}, "ground_state": {"method": "r²SCAN", "program": "our DFT code", "energy_above_hull_meV_per_atom": 0, "magnetic_order": "none"}, "notes_on_the_results": {"notes": ["VASP then ran DD-RSH-CAM on two of the defect's structures and on the perfect cell, with the atoms held. Those are the states that were stable in r²SCAN or might become so, and the hybrid hasn't tested any other charge. The valence-band top is the perfect cell's highest level, moved by r²SCAN's step from its k-point to the true top, and the gap of 3.0 eV is DD-RSH-CAM's by our DFT code. DD-RSH-CAM's share of exact exchange falls from 100% at short range to 12% at long range, which is the inverse of the crystal's electronic permittivity, and is half way between at 0.3 Å. In our tests DD-RSH-CAM gives Cu₂O its measured gap, but makes those of CuCl, CuBr and CuI 0.5 to 0.8 eV too wide.", "The defect seems to be neutral at every Fermi level, with no level found in the gap. No positive state was found to be stable in the gap. No negative state was found to be stable in the gap.", "Counting from the valence-band top, the study from r²SCAN's energies, in HSE06's gap of 2.3 eV, has (+1/0) not settled.", "At a charge of 0, with one unpaired electron, it has 8 O at 2.37 to 2.40 Å, where Ca had 8 O at 2.42 to 2.46 Å.", "At a charge of 0, DD-RSH-CAM leaves a force of 0.9 eV/Å, net of any in the perfect cell, on an atom, so that state might gain up to some tenths of an eV by relaxing.", "At a charge of 0 the host's own atoms have taken moments in the hybrid, which the runs without spin lack. That can make it far too stable, so these levels and energies can't be trusted. The 4f electrons of Gd are held in the core, so any band edge, level or trapping that they would bring is left out. At a charge of −1 the extra electrons spread widely from each of the search's usual starting structures that settled in PBEsol, whose conduction band lies too low. So four distorted starting structures were relaxed again at a k-point where that band lies 0.21 eV higher. None gave a settled structure with those electrons localised in the gap. A DX centre isn't ruled out.", "In our runs such a defect very seldom keeps an odd electron at every Fermi level, so another stable charge and its level may well have been missed. Only the nearest neighbours are listed, so longer bonds may be left out.", "The remaining notes are on the crystal's structure and ground state.", "Learned potentials relaxed some other structures of this formula and put them higher, and DFT didn't calculate them, so one may still be lower."]}, "run_times": {"this_property": ["Our DFT code, r²SCAN DFPT permittivity and Born charges with their ground state (14 atoms, 144 k-points, further k-points of its own for the field's response): 11 s on 16 vCPUs (AMD EPYC).", "Our DFT code, RPA@r²SCAN dielectric matrix at one q-point with its ground state (14 atoms, 4 k-points, 638 empty bands, 150 eV screening cutoff): 12 s on 16 vCPUs (AMD EPYC).", "Our DFT code, DD-RSH-CAM single point (14 atoms, 5×5×5 k-mesh): 90 s on 16 vCPUs (AMD EPYC).", "Our DFT code, DD-RSH-CAM's screened stand-in single point with band energies (14 atoms, 5×5×5 k-mesh, bands at 2 k-points): 1.9 min on 16 vCPUs (AMD EPYC).", "Our DFT code, r²SCAN single point (14 atoms, 4×4×4 k-mesh): 4 s on 4 vCPUs (AMD EPYC 9R45).", "Our DFT code, HSE06 single point with band energies (14 atoms, 5×5×5 k-mesh, bands at 2 k-points): 71 s on 16 vCPUs (AMD EPYC).", "Our DFT code, r²SCAN single point with band energies (14 atoms, 5×5×5 k-mesh, bands at 4 k-points): 27 s on 4 vCPUs (AMD EPYC 7571).", "Our DFT code, r²SCAN DFPT Γ-point phonons, permittivity and Born charges with their ground state (14 atoms, 144 k-points, further k-points of its own for the field's response): 92 s on 16 vCPUs (AMD EPYC).", "pydefect, finite-size charge corrections, 10 runs: 1 to 3 s each on 4 vCPUs (AMD EPYC), summing to 23 s.", "Its runs, timed or not, include those on the perfect crystal, and the semilocal search for the defect's structures."]}}